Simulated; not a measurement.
{"formula": "C6H24N4O8", "space_group": "P-1", "property": "refractive index and optical absorption", "method": {"name": "r²SCAN+rVV10 by independent particles, moved to HSE06's gap, without excitons, local fields, phonons or spin–orbit coupling", "program": "dft", "known_error": "In our tests on three crystals of molecules or rare-gas atoms the refractive index was 6 to 9% too high, partly because their relaxed cells are denser than the measured ones."}, "notes": ["The onsets rest on HSE06's gap, which is too narrow in such crystals, and leave out excitons, which lower a real edge and so take back much of that error, or reverse it. In our two tests, that gap lay 0.3 and 0.4 eV above the measured edge of absorption.", "Coordinates of k are in the reciprocal axes of the conventional cell.", "The remaining notes are on the crystal's structure and ground state.", "In a crystal of molecules, the gap in r²SCAN+rVV10 was typically 35 to 45% narrower than by G₀W₀ in our tests."], "structure": {"cell": {"a": 6.152, "b": 6.864, "c": 8.167, "alpha": 71.64, "beta": 74.62, "gamma": 84.75}, "sites": [["C", "2i", 0.0311, 0.4756, 0.1711], ["C", "2i", 0.1803, 0.6319, 0.694], ["C", "2i", 0.1931, 0.5191, 0.2676], ["H", "2i", 0.0996, 0.7644, -0.0082], ["H", "2i", 0.1013, 0.6071, 0.356], ["H", "2i", 0.155, 0.9268, 0.6466], ["H", "2i", 0.1742, 0.1399, 0.8294], ["H", "2i", 0.2485, 0.3726, 0.3484], ["H", "2i", 0.2543, 0.5358, 0.6084], ["H", "2i", 0.2417, 0.9266, 0.3639], ["H", "2i", 0.2408, 0.1023, 0.1811], ["H", "2i", 0.308, 0.3984, -0.0035], ["H", "2i", 0.3064, 0.6441, 0.7629], ["H", "2i", 0.3662, 0.7703, 0.1588], ["H", "2i", 0.3992, 0.0179, 0.7773], ["O", "2i", 0.1287, 0.8283, 0.5878], ["O", "2i", 0.2362, 0.0214, 0.7865], ["O", "2i", 0.3179, 0.9727, 0.2359], ["O", "2i", 0.3818, 0.6313, 0.1449], ["N", "2i", 0.0381, 0.3258, 0.9369], ["N", "2i", 0.1505, 0.3426, 0.0651]], "relaxed_in": "r²SCAN+rVV10", "starting_structure": "a measured one from the Crystallography Open Database"}, "values": {"refractive_index_at_long_wavelengths": 1.55, "electronic_permittivity": 2.4, "refractive_index_at_589_nm": 1.56, "refractive_index_at_589_nm_by_polarisation": {"at 30° from a": 1.54, "at 20° from c": 1.56, "at 13° from b": 1.58}, "birefringence_at_long_wavelengths": 0.034, "birefringence_at_589_nm": 0.035, "abbe_number": 76, "onset_of_direct_absorption_at_1_per_μm_eV": 6.25, "onset_above_band_gap_eV": 0.07, "onset_of_direct_absorption_at_10_per_μm_eV": 8.29, "direct_absorption_at_589_nm_per_μm": 0, "efficiency_of_an_ideal_solar_cell_0.5_μm_thick_by_direct_absorption_percent": 0.0}, "ground_state": {"method": "r²SCAN+rVV10", "program": "dft", "energy_above_hull_meV_per_atom": 176, "magnetic_order": "none"}, "notes_on_the_results": {"notes": ["Every transition is moved up by 1.20 eV, which makes the least direct gap 6.21 eV, as in HSE06. The band gap in HSE06 is 6.18 eV, and without phonons nothing is absorbed between the two.", "The transition across r²SCAN+rVV10's least direct gap, at a point near k = (0.12, 0.22, −0.03), is weak: its Kane energy 2|p|²/m is 0.05 eV, as a mean over polarisations. No transition at that point up to 3.0 eV higher has a mean Kane energy of 1 eV.", "Some polarisation reaches 1 per μm at 6.23 eV, and at 7.37 eV all of them do, a spread of 1.14 eV. The first polarisation lies at 4° from c and the last at 33° from a, 85° apart. In between, the strongest absorption falls back to 1.7 per μm, at 6.82 eV.", "The remaining notes are on the crystal's structure and ground state.", "Its volume ends 7% smaller than in the measured structure from which it began. The calculation leaves out thermal and zero-point expansion."]}, "run_times": {"this_property": ["HSE06 single point with band energies (42 atoms, 18 k-points, bands at 8 k-points): 18 s on 16 vCPUs (AMD EPYC).", "r²SCAN+rVV10 single point with independent-particle optics (42 atoms, 60 k-points, 146 bands, k·p interpolation between the k-points): 24 s on 16 vCPUs (AMD EPYC).", "r²SCAN+rVV10 single point with independent-particle optics (42 atoms, 60 k-points, 1 k-point for the optics, 63 empty bands): 17 s on 16 vCPUs (AMD EPYC).", "Together these used 16 vCPU-minutes."]}}